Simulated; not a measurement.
{"formula": "Ba6N3H2I", "space_group": "P-3m1", "property": "orbital make-up of the electronic states", "method": {"name": "r²SCAN+rVV10, with Löwdin's projections of the states", "program": "our DFT code", "known_error": "In our tests on 61 crystals, our DFT code and VASP agreed within 0.05 eV on a centre and 1 point on a share nine times in ten, but another choice of orbitals often changes a share by 10 to 60% of itself, and typically moves a centre by 0.1 eV, or by 0.3 for an early metal's d and 0.7 for a metal's p."}, "notes": ["Our DFT code projects the states on free atoms' orbitals, made orthogonal by Löwdin's method, and our own script averages over energy, so counts and shares are approximate.", "A shell's centre is the mean energy of the middle 80% of its filled states, over all its element's atoms, and its marks are the means around their 10% and 90% points. Its count includes its share of the bonds, so a formally empty shell has one too.", "What a shell has below the lowest energy that is counted, as in the 2s bands of N, O and F, is left out, so its count can be short.", "Energies are from the valence-band top, and states are counted down to −12 eV, or −17 for Ba 5p. A shell may have gaps between its marks, so its centre is a mean and needn't be a level. Weight in a distant band can pull a mark far out, and the centre too.", "The shares of the highest filled and the lowest empty state are means over any states that are degenerate with them. Those within 0.3 eV can differ, since a flatter band nearby can outweigh that state.", "The rest of the states lies in shells that aren't named, such as most elements' outer s, or in no orbital, as between the atoms. Most metals' empty p shells aren't projected on, so their neighbours' counts and shares take in part of that weight.", "The empty d shell of Ba is projected on for the shares, and not for the counts.", "The d shell of Ba is wide enough to take in part of the neighbours' states, so its weight in the filled states can be too high.", "These states are calculated without spin–orbit coupling, which would split Ba 5p and I 5p.", "The remaining notes are on the crystal's structure and ground state.", "The gap in r²SCAN+rVV10 is typically 20 to 30% too narrow, by our tests."], "values": {"filled_shells": {"Ba 5p": {"electrons_per_atom": 6.0, "centre_eV": -12.56, "lower_mark_eV": -13.7, "upper_mark_eV": -11.6}, "N 2p": {"electrons_per_atom": 4.7, "centre_eV": -0.5, "lower_mark_eV": -0.9, "upper_mark_eV": -0.2}, "H 1s": {"electrons_per_atom": 1.6, "centre_eV": -2.82, "lower_mark_eV": -3.1, "upper_mark_eV": -1.9}, "I 5p": {"electrons_per_atom": 5.7, "centre_eV": -3.17, "lower_mark_eV": -4.0, "upper_mark_eV": -2.0}}, "shares_within_0.3_eV_of_the_valence_band_top_percent": {"N 2p": 71, "Ba 5d": 18, "H 1s": 3, "I 5p": 1, "the rest": 8}, "shares_within_0.3_eV_of_the_conduction_band_bottom_percent": {"Ba 5d": 96, "N 2p": 1, "the rest": 3}, "shares_of_the_highest_filled_state_percent": {"N 2p": 74, "Ba 5d": 12, "H 1s": 3, "I 5p": 2, "the rest": 10}, "shares_of_the_lowest_empty_state_percent": {"Ba 5d": 98, "the rest": 2}}, "structure": {"cell": {"a": 4.056, "c": 21.941}, "sites": [["Ba", "2c", 0, 0, 0.2401], ["Ba", "2d", "1/3", "2/3", 0.0675], ["Ba", "2d", "1/3", "2/3", 0.6252], ["N", "1a", 0, 0, 0], ["N", "2d", "1/3", "2/3", 0.3079], ["H", "2d", "1/3", "2/3", 0.8461], ["I", "1b", 0, 0, 0.5]], "relaxed_in": "r²SCAN+rVV10", "starting_structure": "a calculated one, made by putting other elements into a structure from the Materials Project or the Crystallography Open Database and relaxing it with the learned potential PET-OMat"}, "ground_state": {"method": "r²SCAN+rVV10", "program": "our DFT code", "energy_above_hull_meV_per_atom": 19, "magnetic_order": "none"}, "notes_on_the_results": {"notes": ["The highest energy at which Ba 5p holds most of the states is −11.93 eV, and the next band begins 1.25 eV above that."]}, "run_times": {"this_property": ["Our DFT code, r²SCAN+rVV10 single point with density of states, 2 runs (12 atoms, 147 k-points, 768-point k-mesh for the density of states): 10 to 11 s each on 16 vCPUs (AMD EPYC).", "Of these, the runs added for the analysis of the shells (methods run: r²SCAN+rVV10) used 2.9 vCPU-minutes.", "Of these, the runs added for the analysis of the band edges (methods run: r²SCAN+rVV10) used 2.7 vCPU-minutes.", "A calculation may also rest on runs that weren't added for it."]}}